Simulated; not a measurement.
{"formula": "BaSe2", "space_group": "Cm", "property": "Bader charges", "method": {"name": "r²SCAN+rVV10, with Bader's analysis of the density", "program": "our DFT code", "known_error": "In our tests on over 100 crystals, our DFT code's and VASP's mean charges of an element differed by 0.01 e in the median, and by about 0.3 e at most, in perchlorates, where our DFT code's match a calculation with all the electrons."}, "notes": ["Sites are numbered by element in the order of the structure's list, and are given only where an element's atoms differ by 0.05 e or more.", "A Bader charge is not an oxidation state: in a salt it's usually smaller, and in an alloy it also counts how the atoms share the space.", "Our own script averages the atoms' charges, and gives any maximum of the density on a bond between two like atoms of a non-metal or metalloid to those atoms.", "The remaining notes are on the crystal's structure and ground state.", "The gap in r²SCAN+rVV10 is typically 20 to 30% too narrow, by our tests."], "structure": {"cell": {"a": 10.254, "b": 4.989, "c": 8.947, "beta": 110.71}, "sites": [["Ba", "2a", 0, 0, 0], ["Ba", "2a", 0.3301, 0, 0.4457], ["Se", "2a", -0.0054, 0, 0.3878], ["Se", "2a", 0.3116, 0, 0.7959], ["Se", "2a", 0.5499, 0, 0.805], ["Se", "2a", 0.7694, 0, 0.1655]], "relaxed_in": "r²SCAN+rVV10", "starting_structure": "a calculated one from the Alexandria database"}, "values": {"mean_charges_e": {"Ba": 1.44, "Se": -0.72}, "charges_of_unlike_sites_e": {"Se1": -0.82, "Se2": -0.69, "Se3": -0.63, "Se4": -0.72}, "mean_basin_volumes_Å3": {"Ba": 29.2, "Se": 38.0}}, "ground_state": {"method": "r²SCAN+rVV10", "program": "our DFT code", "energy_above_hull_meV_per_atom": 145, "magnetic_order": "none"}, "notes_on_the_results": {"notes": ["The remaining notes are on the crystal's structure and ground state.", "Another structure of this formula, a measured one (COD 7221479) in space group C2/c, lies 135 meV per atom below the crystal."]}, "run_times": {"this_property": ["Our DFT code, r²SCAN+rVV10 single point with Bader charges (6 atoms, 192 k-points): 56 s on 4 vCPUs (Intel Xeon)."]}}